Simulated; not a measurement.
{"material": "Nb(110) on NaTaO₃(010) (orthorhombic perovskite structure)", "family": "metal films on oxides and halides", "design": {"metal": "Nb(110)", "substrate": "NaTaO3(010)"}, "interface": "Nb(110) on NaTaO₃(010) (orthorhombic perovskite structure)", "metal_structure": "bcc", "model": "A clean film on a clean face, at 0 K. It is strained to a common cell with at least six of its atoms to a layer, and never to a smaller one or a multiple of that, even where the two lattices match, so it usually meets the face at many different sites. The work of adhesion is the work to part them, or twice the metal's surface energy if that is less. The contact angle follows from it by the Young–Dupré equation.", "method": "r²SCAN+rVV10 with PAW, in the DFT code. The learned potential PET-MAD searched for the face's reconstruction and the film's placing, and DFT relaxed the lowest that it found, with the ceramic's lower half held and the film's outer layers rigid. There is no dipole correction. The film was laid on two reconstructions. The first is from a search of the face's smallest cell, and the second is the lowest that fits this cell from further searches, of larger cells too. The work is counted from the more stable interface, which is the second, to the lower of the two bare slabs and of the two free films. The structures, the distances and the work before the sides relax are that interface's. The ceramic's surface energy is that of the lowest reconstruction that PET-MAD found in short searches of the face's smallest cell and of larger ones, by r²SCAN+rVV10, with its own PAW datasets and a smooth cutoff centred on 540 eV. It was relaxed on the slab's top, and the underside's share was taken off, so that the value is for a slab with it on both faces. A longer search might lower it. Each material's crystal, the ceramic's surface energy and the metal's were calculated once beforehand, and aren't among this design's timed runs. The crystals are from the DFT code, and a surface energy whose method isn't given above is from the DFT code.", "check_against_measurements": {"summary": "The work of adhesion was compared with published wetting, mostly read at second hand (Harding 1970, Ogino 1973, Li 1992, Gladkikh 2015, and others). Nearly all is of liquid drops, whose works were divided by 0.78, the median ratio of the liquids' measured tensions to the calculated surface energies. On 46 pairs, changes were 0.73 J/m² off, against 0.84 for predicting none, but changes of substrate alone were no better than predicting none, and Fe, Co and Ni on silica came out about 1 J/m² too low. So the least change is supported only for a change of metal. A single contact angle, fitted to all pairs, does better, at 0.60. Pairs that reacted in the laboratory were left out, though some are allowed here, such as Ti on MgO. The angle was not scored, and the height and the barrier are unchecked. Three pairs that were found later, on Y₂O₃ and BaTiO₃, were missed by 0.4 to 0.6 J/m², and leave those figures nearly as they are. Only 16 of the listed crystals were compared, so the rest are unchecked, as are films of Sb, Bi and compounds.", "properties": {"work of adhesion": {"bar": "missed, with an error in a change of 0.73 J/m² where at most 0.45 was allowed, and 73% of signs right where 80% were needed", "least_change_taken_as_resolved": "0.8 J/m²"}}, "failed": {"a work of adhesion's change between two substrates": "an error in a change of 0.68 J/m², against a bar of 0.45 and 0.60 for predicting no change"}}, "warnings": ["This face is polar, so half of its outermost plane was moved to the slab's other side. A real one may be compensated otherwise.", "There is no Hubbard U, and no spin unless the metal is a magnet, so electrons that pass to the oxide's cations are poorly described."], "caution": "Some of these results are doubtful; see the notes after them.", "work_of_adhesion_J_per_m2": 1.07, "work_to_part_J_per_m2": 1.07, "work_to_part_before_sides_relax_J_per_m2": 1.59, "work_to_part_by_PET_MAD_J_per_m2": 0.93, "given_back_as_sides_relax_J_per_m2": {"film": 0.38, "ceramic": 0.14}, "contact_angle_degrees": 125, "metal_surface_energy_J_per_m2": 2.48, "ceramic_surface_energy_mean_of_both_faces_J_per_m2": 1.21, "first_layer_above_highest_ceramic_atom_angstrom": 2.39, "first_layer_to_nearest_ceramic_atom": {"Nb–Ta": {"least_angstrom": 3.56, "mean_angstrom": 4.04, "film_atoms": 8, "film_atoms_near_the_least": 4, "near_means_within_angstrom": 0.35}, "Nb–O": {"least_angstrom": 2.17, "mean_angstrom": 2.89, "film_atoms": 8, "film_atoms_near_the_least": 4, "near_means_within_angstrom": 0.35}, "Nb–Na": {"least_angstrom": 3.21, "mean_angstrom": 3.33, "film_atoms": 8, "film_atoms_near_the_least": 8, "near_means_within_angstrom": 0.35}}, "in_the_top_angstrom_of_a_cell_of_the_bare_face": "4 O and 4 Na, over the 2 cells that the film spans, for the reconstruction under the film", "area_angstrom2": 59.8, "film_principal_strains": [0.0363, -0.0604], "angle_as_laid_between_film_shortest_in_plane_bond_and_face_shortest_repeat_degrees": 14.2, "k_mesh": [5, 3, 1], "electron_barrier_with_HSE06_edges_eV": null, "ceramic_HSE06_gap_on_its_mesh_eV": 4.3, "barrier_range_over_the_middle_atoms_eV": null, "barrier_definition": "The bulk's HSE06 conduction edge, lined up on the electrostatic potential at the slab's middle atoms, less the slab's r²SCAN+rVV10 Fermi level. The range is the span of those atoms' line-ups. That span is between single sites of a thin, relaxed slab, and isn't the mean's error. In 173 test designs the innermost atoms alone moved the mean by at most about 0.25 eV.", "crystals": ["NaTaO₃ is indexed in Pnma, with a = 5.504 Å, b = 7.742 Å, c = 5.435 Å, as DFT relaxed it. It started from the Crystallography Open Database's entry 2310716, which PET-MAD relaxed first."], "structure_relaxed_by_PET_MAD": {"cell_angstrom": [[0.0, 5.504, 0.0], [-10.87, 0.0, 0.0], [0.0, 0.0, 35.902]], "elements": ["Ta", "Ta", "O", "O", "O", "O", "Na", "Na", "Na", "Na", "O", "O", "O", "O", "O", "O", "O", "O", "Ta", "Ta", "Ta", "Ta", "O", "O", "O", "O", "Na", "Na", "Na", "Na", "O", "O", "O", "O", "O", "O", "O", "O", "Ta", "Ta", "Ta", "Ta", "O", "O", "O", "O", "Na", "Na", "Na", "Na", "O", "O", "O", "O", "O", "O", "O", "O", "Ta", "Ta", "Ta", "Ta", "O", "O", "O", "O", "Na", "Na", "Na", "Na", "O", "O", "O", "O", "O", "O", "O", "O", "Ta", "Ta", "Nb", "Nb", "Nb", "Nb", "Nb", "Nb", "Nb", "Nb", "Nb", "Nb", "Nb", "Nb", "Nb", "Nb", "Nb", "Nb", "Nb", "Nb", "Nb", "Nb", "Nb", "Nb", "Nb", "Nb", "Nb", "Nb", "Nb", "Nb", "Nb", "Nb", "Nb", "Nb"], "positions_angstrom": [[-4.192, 4.029, 6.962], [-9.627, 4.029, 6.962], [-3.243, 5.152, 5.887], [-8.678, 5.152, 5.887], [-5.14, 2.871, 5.948], [-10.575, 2.871, 5.948], [-1.618, 1.205, 6.636], [-7.053, 1.205, 6.636], [-6.918, 3.98, 5.5], [-1.484, 3.98, 5.5], [-0.201, 5.275, 7.498], [-5.636, 5.275, 7.498], [-2.585, 2.97, 7.484], [-8.02, 2.97, 7.484], [-4.291, 3.884, 9.1], [-9.726, 3.884, 9.1], [-3.81, 1.133, 9.268], [-9.244, 1.133, 9.268], [-5.376, 0.085, 9.435], [-10.811, 0.085, 9.435], [-2.64, 2.81, 9.454], [-8.075, 2.81, 9.454], [-1.131, 1.579, 9.598], [-6.566, 1.579, 9.598], [-1.525, 4.309, 9.819], [-6.96, 4.309, 9.819], [-2.691, 0.162, 11.366], [-8.126, 0.162, 11.366], [-0.018, 2.945, 11.358], [-5.452, 2.945, 11.358], [-5.033, 5.394, 11.372], [-10.468, 5.394, 11.372], [-3.115, 2.685, 11.369], [-8.55, 2.685, 11.369], [-1.576, 4.342, 13.015], [-7.011, 4.342, 13.015], [-1.141, 1.59, 13.015], [-6.576, 1.59, 13.015], [-2.717, 2.752, 13.304], [-8.152, 2.752, 13.304], [-5.435, 0.0, 13.304], [0.0, 0.0, 13.304], [-3.861, 1.183, 13.637], [-9.333, 1.197, 13.642], [-4.284, 3.936, 13.659], [-9.69, 3.952, 13.664], [-2.781, 5.329, 15.253], [-8.15, 5.422, 15.234], [-5.38, 2.58, 15.257], [0.005, 2.644, 15.22], [-0.435, 0.029, 15.294], [-5.793, 0.166, 15.298], [-2.334, 2.88, 15.31], [-7.725, 2.726, 15.283], [-4.278, 3.934, 16.99], [-9.742, 3.904, 16.92], [-3.869, 1.179, 17.057], [-9.29, 1.154, 16.994], [-5.444, 5.416, 17.178], [-10.843, 0.06, 17.162], [-2.701, 2.671, 17.19], [-8.187, 2.828, 17.152], [-1.094, 1.625, 17.435], [-6.56, 1.623, 17.642], [-1.587, 4.366, 17.648], [-7.07, 4.394, 17.326], [-4.465, 4.038, 20.457], [-9.098, 4.196, 20.44], [-9.948, 1.452, 20.246], [-3.693, 1.271, 20.289], [-5.444, 0.051, 19.213], [-10.728, 5.249, 19.176], [-2.805, 2.912, 19.221], [-8.234, 2.621, 19.173], [-2.39, 5.17, 20.861], [-5.671, 2.282, 20.856], [-0.32, 3.106, 20.857], [-7.942, 0.503, 20.851], [-1.373, 4.139, 19.732], [-6.787, 1.393, 19.699], [-5.378, 4.667, 23.483], [-5.532, 7.44, 22.994], [-8.059, 6.326, 22.964], [-10.826, 5.843, 23.469], [-13.497, 5.186, 23.01], [-8.213, 3.6, 23.485], [-10.97, 8.585, 22.983], [-13.632, 7.928, 23.471], [-4.075, 3.476, 25.639], [-4.066, 6.224, 25.624], [-6.799, 5.518, 25.634], [-9.509, 4.782, 25.635], [-12.226, 4.13, 25.625], [-6.785, 8.246, 25.634], [-9.515, 7.539, 25.619], [-12.225, 6.882, 25.64], [-5.43, 4.471, 28.072], [-5.43, 7.223, 28.072], [-8.147, 6.535, 28.072], [-10.864, 5.847, 28.072], [-13.582, 5.159, 28.072], [-8.147, 3.783, 28.072], [-10.864, 8.599, 28.072], [-13.582, 7.911, 28.072], [-4.071, 3.439, 30.402], [-4.071, 6.191, 30.402], [-6.788, 5.503, 30.402], [-9.506, 4.815, 30.402], [-12.223, 4.127, 30.402], [-6.788, 8.255, 30.402], [-9.506, 7.567, 30.402], [-12.223, 6.879, 30.402]]}, "structure_relaxed_by_DFT": {"cell_angstrom": [[0.0, 5.504, 0.0], [-10.87, 0.0, 0.0], [0.0, 0.0, 35.902]], "elements": ["Ta", "Ta", "O", "O", "O", "O", "Na", "Na", "Na", "Na", "O", "O", "O", "O", "O", "O", "O", "O", "Ta", "Ta", "Ta", "Ta", "O", "O", "O", "O", "Na", "Na", "Na", "Na", "O", "O", "O", "O", "O", "O", "O", "O", "Ta", "Ta", "Ta", "Ta", "O", "O", "O", "O", "Na", "Na", "Na", "Na", "O", "O", "O", "O", "O", "O", "O", "O", "Ta", "Ta", "Ta", "Ta", "O", "O", "O", "O", "Na", "Na", "Na", "Na", "O", "O", "O", "O", "O", "O", "O", "O", "Ta", "Ta", "Nb", "Nb", "Nb", "Nb", "Nb", "Nb", "Nb", "Nb", "Nb", "Nb", "Nb", "Nb", "Nb", "Nb", "Nb", "Nb", "Nb", "Nb", "Nb", "Nb", "Nb", "Nb", "Nb", "Nb", "Nb", "Nb", "Nb", "Nb", "Nb", "Nb", "Nb", "Nb"], "positions_angstrom": [[-4.192, 4.029, 6.962], [-9.627, 4.029, 6.962], [-3.243, 5.152, 5.887], [-8.678, 5.152, 5.887], [-5.14, 2.871, 5.948], [-10.575, 2.871, 5.948], [-1.618, 1.205, 6.636], [-7.053, 1.205, 6.636], [-6.918, 3.98, 5.5], [-1.484, 3.98, 5.5], [-0.201, 5.275, 7.498], [-5.636, 5.275, 7.498], [-2.585, 2.97, 7.484], [-8.02, 2.97, 7.484], [-4.291, 3.884, 9.1], [-9.726, 3.884, 9.1], [-3.81, 1.133, 9.268], [-9.244, 1.133, 9.268], [-5.376, 0.085, 9.435], [-10.811, 0.085, 9.435], [-2.64, 2.81, 9.454], [-8.075, 2.81, 9.454], [-1.131, 1.579, 9.598], [-6.566, 1.579, 9.598], [-1.525, 4.309, 9.819], [-6.96, 4.309, 9.819], [-2.691, 0.162, 11.366], [-8.126, 0.162, 11.366], [-0.018, 2.945, 11.358], [-5.452, 2.945, 11.358], [-5.033, 5.394, 11.372], [-10.468, 5.394, 11.372], [-3.115, 2.685, 11.369], [-8.55, 2.685, 11.369], [-1.576, 4.342, 13.015], [-7.011, 4.342, 13.015], [-1.141, 1.59, 13.015], [-6.576, 1.59, 13.015], [-2.717, 2.752, 13.304], [-8.152, 2.752, 13.304], [-5.435, 0.0, 13.304], [0.0, 0.0, 13.304], [-3.854, 1.171, 13.615], [-9.319, 1.18, 13.62], [-4.293, 3.923, 13.628], [-9.704, 3.934, 13.63], [-2.776, 5.318, 15.242], [-8.147, 5.404, 15.219], [-5.387, 2.568, 15.24], [0.002, 2.628, 15.208], [-0.438, 0.029, 15.258], [-5.802, 0.155, 15.268], [-2.332, 2.88, 15.276], [-7.721, 2.744, 15.252], [-4.286, 3.916, 16.952], [-9.742, 3.899, 16.874], [-3.863, 1.162, 17.006], [-9.288, 1.15, 16.924], [-5.443, 5.409, 17.167], [-10.837, 0.051, 17.142], [-2.708, 2.665, 17.17], [-8.19, 2.816, 17.14], [-1.092, 1.622, 17.391], [-6.568, 1.61, 17.59], [-1.583, 4.361, 17.589], [-7.071, 4.387, 17.312], [-4.461, 4.059, 20.417], [-9.088, 4.174, 20.4], [-9.94, 1.434, 20.246], [-3.698, 1.285, 20.265], [-5.415, 0.067, 19.169], [-10.72, 5.258, 19.131], [-2.806, 2.905, 19.172], [-8.254, 2.603, 19.13], [-2.393, 5.172, 20.788], [-5.679, 2.316, 20.792], [-0.315, 3.107, 20.786], [-7.92, 0.463, 20.79], [-1.371, 4.14, 19.678], [-6.785, 1.392, 19.666], [-5.402, 4.665, 23.423], [-5.51, 7.413, 22.966], [-8.076, 6.344, 22.939], [-10.835, 5.856, 23.405], [-13.523, 5.184, 22.974], [-8.191, 3.596, 23.426], [-10.943, 8.59, 22.946], [-13.627, 7.917, 23.403], [-4.076, 3.474, 25.588], [-4.059, 6.233, 25.543], [-6.799, 5.513, 25.582], [-9.516, 4.793, 25.587], [-12.231, 4.134, 25.543], [-6.791, 8.254, 25.582], [-9.532, 7.537, 25.536], [-12.23, 6.885, 25.588], [-5.436, 4.477, 27.963], [-5.436, 7.229, 27.963], [-8.153, 6.541, 27.963], [-10.87, 5.853, 27.963], [-13.588, 5.165, 27.963], [-8.153, 3.789, 27.963], [-10.87, 8.605, 27.963], [-13.588, 7.917, 27.963], [-4.077, 3.445, 30.293], [-4.077, 6.197, 30.293], [-6.794, 5.509, 30.293], [-9.512, 4.821, 30.293], [-12.229, 4.133, 30.293], [-6.794, 8.261, 30.293], [-9.512, 7.573, 30.293], [-12.229, 6.885, 30.293]]}, "notes_on_the_results": {"warnings": ["The face's reconstructions come from short searches, so the film or the bare face may prefer yet another."], "why_null": "Values of electron_barrier_with_HSE06_edges_eV and barrier_range_over_the_middle_atoms_eV that aren't known to be sound are left out."}, "run_times": ["search of a film's placings with PET-MAD (112 atoms): 87 s on 16 vCPUs (AMD EPYC).", "r²SCAN+rVV10 relaxation of a slab, 5 runs (32 to 112 atoms): 95 to 886 s each on 16 vCPUs (AMD EPYC, Intel Xeon).", "r²SCAN+rVV10 single point of a bare slab, 2 runs (80 atoms): 39 to 274 s each on 16 vCPUs (AMD EPYC, Intel Xeon).", "r²SCAN+rVV10 single point of a bare film in the DFT code, 2 runs (32 atoms): 24 to 35 s each on 16 vCPUs (AMD EPYC, Intel Xeon).", "r²SCAN+rVV10 single point of a joined cell, 2 runs (112 atoms): 106 to 232 s each on 16 vCPUs (AMD EPYC, Intel Xeon).", "r²SCAN+rVV10 single point of a crystal (20 atoms): 18 s on 16 vCPUs (Intel Xeon).", "HSE06 single point of a crystal (20 atoms): 80 s on 16 vCPUs (Intel Xeon).", "search of a film's placings with PET-MAD (112 atoms): 89 s on 16 vCPUs (AMD EPYC).", "r²SCAN+rVV10 relaxation of a joined cell (112 atoms): 942 s on 16 vCPUs (Intel Xeon).", "r²SCAN+rVV10 relaxation of a bare slab, 2 runs (80 atoms): 140 to 252 s each on 16 vCPUs (Intel Xeon).", "r²SCAN+rVV10 relaxation of a bare film in the DFT code, 2 runs (32 atoms): 137 to 342 s each on 16 vCPUs (Intel Xeon)."]}